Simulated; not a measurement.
{"formula": "K3MnO4", "space_group": "I-42m", "property": "dielectric response", "method": {"name": "r²SCAN+U (U = 1.7 eV on Mn) finite displacements for the vibrations and the Born charges, by forces and Berry phases, and HSE06 perturbation theory for the electronic permittivity, at 0 K, in its magnetic order", "program": "dft", "known_error": "In our tests of this method on magnetic insulators in which HSE06 gave a value, most of them with a U, the electronic permittivity was typically 5% from the measured one (12 crystals, whose mean errors reached 10%), and the static one typically 7% (15, many measured at room temperature, whose mean errors reached 21%)."}, "notes": ["Perturbation theory here doesn't take r²SCAN with spin, so the electronic permittivity is HSE06's, on the same structure.", "The indices and the reflectance, at normal incidence, hold well below the gap and above the vibrations, and the polarisability is by Clausius and Mossotti's relation. A single permittivity is a mean over directions, and the single index and the reflectance follow from the mean electronic permittivity. The principal indices are listed lowest first, and the birefringence is their spread.", "Tensors have x along a and y in the plane of a and b, and a Born tensor is that of the atom at its site's listed position, with a row for each direction of the field. An element's sites are numbered in the structure's order.", "The listed frequencies are harmonic, at Γ and transverse, with each degenerate set given once. Stability away from Γ wasn't calculated.", "The remaining notes are on the crystal's structure and ground state.", "A real form can lie above another if it is made at high pressure or temperature. DFT can also misrank two forms, as r²SCAN puts rutile above anatase, and hcp Co above bcc.", "In our tests on oxides, the gap in r²SCAN with a U missed measured ones by 0.5 eV on average, and was about as often too wide as too narrow.", "r²SCAN+U can choose the wrong magnetic order, or give one to a crystal that really has none."], "caution": "Some of these results are doubtful; see the notes after them.", "values": {"static_permittivity": null, "electronic_permittivity": 2.65, "ionic_permittivity": null, "refractive_index": 1.63, "principal_refractive_indices": [1.619, 1.632, 1.632], "birefringence": 0.013, "reflectance_below_the_gap": 0.057, "electronic_polarisability_Å3_per_formula_unit": 12.4, "static_permittivity_tensor": null, "electronic_permittivity_tensor": [[2.66, 0, 0], [0, 2.66, 0], [0, 0, 2.62]], "born_charges_e": [{"site": "K1", "mean": 1.24, "tensor": [[1.1, 0, 0], [0, 1.1, 0], [0, 0, 1.52]]}, {"site": "K2", "mean": 1.18, "tensor": [[1.28, 0.15, 0], [-0.15, 1.28, 0], [0, 0, 0.97]]}, {"site": "Mn", "mean": 3.0, "tensor": [[3.04, 0, 0], [0, 3.04, 0], [0, 0, 2.92]]}, {"site": "O", "mean": -1.65, "tensor": [[-1.68, -0.56, 0.61], [-0.56, -1.68, 0.61], [0.57, 0.57, -1.6]]}], "infrared_active_frequencies_cm-1": [33, 64, 106, 135, 170, 223, 329, 365, 753, 759], "permittivity_that_each_adds": null, "other_optical_frequencies_cm-1": [127, 251, 290, 364, 793], "highest_polar_longitudinal_frequency_cm-1": 825}, "structure": {"cell": {"a": 6.497, "c": 6.925}, "sites": [["K", "2a", 0, 0, 0], ["K", "4d", 0, 0.5, 0.25], ["Mn", "2b", 0, 0, 0.5], ["O", "8i", 0.1516, 0.1516, 0.3599]], "relaxed_in": "r²SCAN+U (U = 1.7 eV on Mn)", "starting_structure": "a calculated one from the Materials Project"}, "ground_state": {"method": "r²SCAN+U", "program": "dft", "energy_above_hull_meV_per_atom": 67, "magnetic_order": "antiferromagnetic"}, "notes_on_the_results": {"notes": ["The static permittivity is too unsure to count as a result. It rests on a polar vibration so soft, at 33 cm⁻¹, that a small error in the forces would change it by more than a fifth. As calculated, the static permittivity would be 25.4 in the plane of a and b and 14.9 along c, with a mean of 21.9. The polar vibrations' mean frequency, weighted by what each adds and taken over inverse squares, is only roughly 38 cm⁻¹.", "The lowest optical vibration's kinetic energy is 55% O and 38% K, and the highest one's 100% O.", "In this method a strain lowers the structure's energy, so it is mechanically unstable, and these values are for it undistorted.", "For comparison, the crystal was relaxed again and calculated wholly in PBEsol, with a U of 3.9 eV on Mn. Its volume there is 1.0% smaller. Its gap on the k-mesh is then 2.01 eV. That gives a mean electronic permittivity of 2.95 and no firm static one, with the lowest vibration at 20 cm⁻¹. That relaxation, and any run in PBEsol with phonons or Berry phases, count in this record's times, but not in its values.", "The remaining notes are on the crystal's structure and ground state.", "The crystal lies 67 meV per atom above another structure of this formula, one built by analogy with a form of K₃CrO₄, in space group Pnma."]}, "run_times": {"this_property": ["r²SCAN+U finite-difference Γ-point phonons with their ground state (16 atoms, 54 k-points, spin-polarised): 79 s on 16 vCPUs (AMD EPYC).", "r²SCAN+U single point with Berry-phase polarisation (16 atoms, 5×5×5 k-mesh, spin-polarised): 30 s on 4 vCPUs (Intel Xeon).", "r²SCAN+U single point with Berry-phase polarisation, 10 runs (16 atoms, 5×5×5 k-mesh, spin-polarised): 14 to 32 s each on 16 vCPUs (AMD EPYC), summing to 3.9 min.", "HSE06 single point (16 atoms, 3×3×3 k-mesh, spin-polarised): 2.0 min on 16 vCPUs (AMD EPYC).", "HSE06 DFPT permittivity and Born charges with their ground state (16 atoms, 3×3×3 k-mesh, further k-points of its own for the field's response, spin-polarised): 2.3 min on 32 vCPUs (Intel Xeon).", "PBEsol+U single point, 5 runs (16 atoms, spin-polarised): from 8 s (3×3×3 k-mesh, light settings) to 21 s (128 k-points) on 4 vCPUs (AMD EPYC), summing to 61 s.", "PBEsol+U search for the lowest filling of the orbitals, 2 runs (16 atoms, 3×3×3 k-mesh, spin-polarised, light settings): 10 to 12 s each on 4 vCPUs (AMD EPYC).", "PBEsol+U relaxation (16 atoms, 36 k-points, spin-polarised, 5 steps): 21 s on 4 vCPUs (AMD EPYC).", "PBEsol+U single point with band energies (16 atoms, 128 k-points, bands at 42 k-points, spin-polarised): 16 s on 16 vCPUs (AMD EPYC).", "PBEsol+U single point with band energies (16 atoms, 128 k-points, bands at 18 k-points, spin-polarised): 34 s on 4 vCPUs (AMD EPYC).", "PBEsol+U DFPT Γ-point phonons, permittivity and Born charges with their ground state (16 atoms, 54 k-points, further k-points of its own for the field's response, spin-polarised): 52 s on 16 vCPUs (AMD EPYC).", "Together these used 3.7 vCPU-hours."]}}